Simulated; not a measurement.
{"property": "binding of a point defect to a dislocation", "host": "GaAs", "host_structure": "zinc-blende", "dislocation": "30° Shockley partial", "burgers_vector": "1/6⟨112⟩, 2.31 Å long", "line": "⟨110⟩", "glide_plane": "{111}", "core": "As core", "form": "glide set, with its core atoms paired along the line", "defect": "N in place of As", "series": ["Substitutes for As, and its vacancy, at the 30° Shockley partial (As core) in GaAs, by defect", "N in place of As at the dislocations of GaAs, by dislocation"], "definition": "The defect's energy in the perfect crystal less that at its best place found at the core, each over the same cell without it, so that a positive value means attraction. The defect is defined by the atoms added and removed, and may take any shape. The main value has the Fermi level at the middle of each method's own gap, and on each side the charge that HSE06 makes stable there, among those found. The cores' own bands keep their filling.", "cell": "A periodic cell of 576 atoms, 16.0 Å long along the line, has two straight dislocations of opposite sign, joined by a ribbon of intrinsic stacking fault. Each lies 19 Å from the nearest other, and the cell was strained to cancel its mean stress, except along the line. The two cores are chemically unlike, and can carry opposite charges, which shifts each one's electrostatic potential. One dislocation takes the defect.", "method": "Plane-wave PAW DFT in our DFT code, at 0 K, with no vibrations or spin–orbit coupling. Every run has a cutoff of 330 eV (the middle of its fade, and below the program's default for many elements), with our DFT code's larger frozen core for As, and Gaussian smearing of 0.01 eV. r²SCAN relaxed the structures, at its own lattice. The values in HSE06 and a dielectric-dependent r²SCAN hybrid (8.6% exact exchange, which is 1/ε∞ in r²SCAN) are single points on those. Each supercell's energy follows our DFT code's search for lower electronic states, magnetic ones included. The reference is a perfect supercell of 576 atoms with the same length along the line. Forces are under 0.02 eV/Å, at the k-point (¼, ¼, ¼). Charged cells have Kumagai and Oba's correction, with r²SCAN's static permittivity (a mean of 13.7), and the two cells are aligned by the potential at the atoms farthest from the cores. A charge counts only where our own test finds its carriers bound to the defect, and not spread through the cell or along a core. A carrier that only a hybrid's own relaxation would trap is missed.", "search": "At the core the learned potential PET-MAD made 62 relaxations, from unlike sites and from random leaps. At each charge of the main search another learned potential relaxed 42 starts. DFT relaxed 23 structures: the lowest of those and some sites picked for their strain or bonding, and at other charges its own lowest and some with a bond opened. The perfect crystal was searched likewise, with 4 in DFT.", "known_errors": "This kind of calculation missed its small check against measurements. In Si, r²SCAN binds neutral O 44% and neutral B 90% more strongly than measured, and neutral Au 53% more weakly, though measurements average over sites. A weaker check of sites, mostly against images of nitride alloys, passed with 9 of 10: in eight cases in GaN, AlN and diamond (four from one experiment) r²SCAN puts the solute on the observed side of the core, as its size alone would, and in GaN it picks the dislocation that gathers more Al, but not the one that gathers more Mg. Binding energies in other hosts, and the charge levels, are unchecked. In 15 repeats, a cell with 1.8 times the atoms changed r²SCAN's binding by 0.025 eV (3%) on average, and by up to 0.08 eV (20%) for a charged dopant in GaAs. In 5, a longer line changed it by 0.016 eV (1%) on average. In 29 random cases, two searches from different seeds, one twice as wide and neither with exchanges of atoms, gave main values within 0.05 eV in 25. For a vacancy and an interstitial in SiC they differed by 0.6 and 0.7 eV (19 and 66%). In 6 cases the energy at some charge differed by over 0.1 eV, so the other charges and the levels are less sure. On 67 bindings in 14 semiconductors, r²SCAN in VASP differed by 0.024 eV (2%) on average, and at most by 0.18 eV (43%), for Cu in InP. That leaves out five in which VASP ended in another spin state, and those in which it gave no value. In 58 tests of r²SCAN, PBEsol and RPBE on small cells, these settings gave forces within 0.5% of those at 600 eV with the default cores.", "doubts": ["A charged defect's binding here includes the electrostatic potential of a charged line, which depends on the distance to the other core, and in a real crystal on its screening."], "charge": {"at_the_core": -2, "in_the_perfect_crystal": 0}, "binding_energy_eV": {"r²SCAN": 0.76, "HSE06": 0.65, "dielectric-dependent r²SCAN hybrid": 0.81}, "agreement": "All find attraction. They span 0.16 eV, or 22% of their mean size.", "by_charge": {"+2": {"r²SCAN at the core": "leaves holes in a band", "r²SCAN in the perfect crystal": "leaves holes in a band"}, "0": {"r²SCAN at the core": "4 Ga at 2.02–2.06 Å, 0.0 μB", "r²SCAN in the perfect crystal": "4 Ga at 2.07 Å, 0.0 μB", "binding_eV": {"r²SCAN": 0.63, "HSE06": 0.64}}, "−1": {"r²SCAN at the core": "3 Ga at 1.89–1.90 Å, 1.0 μB", "r²SCAN in the perfect crystal": "4 Ga at 2.06 Å, 1.0 μB, and metastable, as freeing carriers to a band gains 0.38 eV"}, "−2": {"r²SCAN at the core": "3 Ga at 1.89–1.90 Å, 0.0 μB", "r²SCAN in the perfect crystal": "4 Ga at 2.05 Å, 0.0 μB, and metastable, as freeing carriers to a band gains 0.89 eV"}}, "charge_levels": {"about": "Transitions between the charges that count, in eV above the perfect crystal's valence edge, so with no shallow, hydrogen-like ones. HSE06 has only the charges that r²SCAN makes stable in or near its gap, at the core or in the crystal. The core's are given only within the window in which the clean core stays neutral, as judged by the clean array's bands and by opening a bond to trap two carriers.", "r²SCAN": {"crystal's_gap": 0.96, "in_the_perfect_crystal": "none found", "window": [0.1, 0.65], "at_the_core": {"0/−2": 0.41}, "binding_eV_with_the_Fermi_level_at_the_window's_ends": [0.63, 1.1]}, "HSE06": {"crystal's_gap": 1.36, "in_the_perfect_crystal": "none found", "window": [0.12, 0.93], "at_the_core": {"0/−2": 0.68}, "binding_eV_with_the_Fermi_level_at_the_window's_ends": [0.64, 1.15]}}, "by_place": {"about": "r²SCAN's binding at each unlike place that it relaxed, with the charge 0 there and in the perfect crystal. It leaves out 2 where the defect didn't hold that charge or the other dislocation changed, which may be lower.", "columns": ["x from the core's middle (Å)", "y", "the clean site's volume (% over the crystal's)", "nearest atoms", "binding (eV)"], "rows": [[1.0, -4.2, -4.8, "4 Ga at 2.02–2.06 Å", 0.63], [3.2, -0.8, -4.0, "4 Ga at 2.02–2.08 Å", 0.38], [-3.6, -0.8, -3.7, "4 Ga at 2.01–2.08 Å", 0.38], [9.7, 9.0, 0.1, "4 Ga at 2.06–2.08 Å", -0.01, "between the dislocations"], [-2.0, 2.4, 6.4, "4 Ga at 2.09–2.11 Å", -0.48], [-0.3, -1.1, 4.6, "3 Ga + 1 As at 2.03–2.21 Å", -0.53]]}, "structures_in_r²SCAN": {"about": "Of the main states. Atoms are given in Å from the guest, with z along the line, and at the core y normal to {111}. The crystal's nearest neighbours are 2.45 Å apart. A Löwdin charge depends on its basis, and suits only a comparison of the two places.", "clean_core": {"period_ang": 8.02, "in_8.02_ang_of_line": {"rings_of_3_4_5_or_7_atoms": {"5": 3}, "atoms_without_their_four_usual_neighbours": {"As bonded to 1 As and 3 Ga": 2}}, "shortest_and_longest_bonds_ang": {"Ga–As": [2.4, 2.56], "As–As": [2.53, 2.53]}, "least_and_greatest_bond_angle_deg": [91, 124]}, "at_the_core": {"ang_from_the_core's_middle": 1.1, "side": "the extra half-plane's (compressed)", "clean_site's_Voronoi_volume_percent_over_the_crystal's": 5.3, "clean_site's_neighbours": {"As": 1, "Ga": 3}, "electron's_potential_energy_at_the_clean_site_over_the_far_atoms'_eV": -0.57, "nearest_atoms": "3 Ga at 1.89–1.90 Å", "ang_off_its_site": 0.75, "host_atoms_that_moved_over_0.3_bonds": 1, "Lowdin_charge_e": -0.81, "moment_added_to_the_cell_muB": 0.0, "charge_correction_eV": 0.21, "atoms": ["N 0.00 0.00 0.00", "Ga -1.65 0.86 0.33", "Ga 1.66 0.84 -0.34", "Ga -0.03 -1.90 0.00", "As -3.12 0.20 -1.62", "As 3.11 0.20 1.65", "As 1.06 -2.98 1.97", "As 1.07 -2.96 -2.02", "As -2.24 -3.02 0.19", "As -1.70 3.37 0.78", "As 1.77 3.33 -0.81", "As -3.09 0.22 2.32", "As 3.14 0.22 -2.31", "Ga -1.97 0.99 -3.64", "Ga 2.06 0.99 3.74"]}, "in_the_perfect_crystal": {"nearest_atoms": "4 Ga at 2.07 Å", "ang_off_its_site": 0.0, "host_atoms_that_moved_over_0.3_bonds": 0, "Lowdin_charge_e": -0.71, "moment_added_to_the_cell_muB": 0.0, "relaxation_volume_from_the_cell's_pressure_ang3": -29.3, "atoms": ["N 0.00 0.00 0.00", "Ga 0.00 -2.07 0.00", "Ga 1.95 0.69 0.00", "Ga -0.97 0.69 1.69", "Ga -0.97 0.69 -1.69", "As 3.37 0.00 -1.95", "As 3.37 0.00 1.95", "As 1.12 -3.17 -1.95", "As 1.12 -3.17 1.95", "As -1.12 3.18 -1.95", "As -1.12 3.18 1.95", "As 2.24 3.18 0.00", "As -3.37 0.00 1.95", "As -3.37 0.00 -1.95", "As -2.25 -3.18 0.00", "As 0.00 0.00 3.91", "As 0.00 0.00 -3.91"]}}, "run_times": ["r²SCAN relaxation of the host alone in the dipole's cell, with a search for lower electronic states, in our DFT code (576 atoms): 48 s on one H200.", "a search of a defect's sites and shapes, with the learned potential PET-MAD, 2 runs (576 atoms): 268 to 303 s each on 16 vCPUs (AMD EPYC).", "r²SCAN relaxation of the defect in the dipole's cell, with a search for lower electronic states, in our DFT code, 23 runs (576 atoms): 49 to 114 s each on one H100.", "relaxations with a learned potential, and not DFT, 8 runs (576 atoms): 4 to 18 s each on one shared H100.", "r²SCAN relaxation of the host after the guest has left, in the dipole's cell, with a search for lower electronic states, in our DFT code, 2 runs (576 atoms): 62 to 66 s each on one H100.", "HSE06 single point of the defect in the dipole's cell, with a search for lower electronic states, in our DFT code, 2 runs (576 atoms): 102 to 107 s each on one H100.", "HSE06 single point of the host alone in the dipole's cell, with a search for lower electronic states, in our DFT code (576 atoms): 93 s on one H100.", "r²SCAN relaxation of carriers that the clean core traps, in the dipole's cell, with a search for lower electronic states, in our DFT code (576 atoms): 52 s on one H200.", "r²SCAN relaxation of carriers that the clean core traps, in the dipole's cell, with a search for lower electronic states, in our DFT code (576 atoms): 54 s on one H100.", "HSE06 single point of carriers that the clean core traps, in the dipole's cell, with a search for lower electronic states, in our DFT code (576 atoms): 89 s on one H200.", "dielectric-dependent r²SCAN hybrid single point of the defect in the dipole's cell, with a search for lower electronic states, in our DFT code (576 atoms): 129 s on one H100.", "dielectric-dependent r²SCAN hybrid single point of the host alone in the dipole's cell, with a search for lower electronic states, in our DFT code (576 atoms): 113 s on one H200.", "r²SCAN relaxation of the host alone in the perfect supercell, with a search for lower electronic states, in our DFT code (576 atoms): 41 s on one H100.", "r²SCAN relaxation of the defect in the perfect supercell, with a search for lower electronic states, in our DFT code, 4 runs (576 atoms): 47 to 74 s each on one H100.", "HSE06 single point of the defect in the perfect supercell, with a search for lower electronic states, in our DFT code, 2 runs (576 atoms): 106 to 119 s each on one H100.", "HSE06 single point of the host alone in the perfect supercell, with a search for lower electronic states, in our DFT code (576 atoms): 87 s on one H200.", "dielectric-dependent r²SCAN hybrid single point of the defect in the perfect supercell, with a search for lower electronic states, in our DFT code (576 atoms): 128 s on one H100.", "dielectric-dependent r²SCAN hybrid single point of the host alone in the perfect supercell, with a search for lower electronic states, in our DFT code (576 atoms): 114 s on one H200."]}